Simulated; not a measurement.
{"formula": "Pd7AuP2", "space_group": "I4/mmm", "property": "relaxed structure and formation energy", "method": {"name": "r²SCAN", "program": "dft", "known_error": "On compounds other than oxides and halides in our tests, it missed measured formation enthalpies by 0.06 eV per atom and volumes by 1.6% on average. Its competing phases and elements may have used any of our builds. Put on one zero, their energies agreed within 0.13 meV per atom in nine of ten, but about one magnetic run in fifty ended in another state."}, "notes": ["A learned potential took the relaxation's first steps, and DFT finished it. No distortion of lower symmetry was looked for, except any that an order of spins or orbitals brings, so the crystal may be unstable against one.", "The values with spin–orbit coupling rest on a further run, with no atom moved. All the others leave it out.", "The hull is built from a list of measured and predicted phases of these elements, in the same method. Most of those were relaxed by a learned potential and then loosely by DFT, which in a few left the potential's cell as it was.", "In our tests the cohesive energies of 22 transition metals missed by 0.4 eV per atom on average, and a compound carries its elements' errors in proportion.", "The states at the Fermi level are averaged over about 0.1 eV.", "A label such as Pd1 counts that element's sites, in the structure's order.", "The formation energy is relative to fcc Pd (ferromagnetic in r²SCAN, unlike the real metal; the moments lower that metal by about 10 meV per Pd atom), fcc Au and black P (measured enthalpies usually start from red P or else from white P, which lies higher).", "Our list of phases has no other structure of this formula, so none was compared."], "structure": {"cell": {"a": 3.956, "c": 19.579}, "sites": [["Pd", "2a", 0, 0, 0], ["Pd", "4d", 0, 0.5, 0.25], ["Pd", "8g", 0, 0.5, 0.1063], ["Au", "2b", 0, 0, 0.5], ["P", "4e", 0, 0, 0.1721]], "relaxed_in": "r²SCAN", "before_relaxation": {"source": "a calculated one from the Alexandria database", "space_group": "I4/mmm", "cell": {"a": 3.989, "c": 19.732}, "sites": [["Pd", "2a", 0, 0, 0], ["Pd", "4d", 0, 0.5, 0.25], ["Pd", "8g", 0, 0.5, 0.1066], ["Au", "2b", 0, 0, 0.5], ["P", "4e", 0, 0, 0.1721]]}}, "values": {"formation_energy_eV_per_atom": -0.388, "energy_above_hull_meV_per_atom": 42, "cohesive_energy_eV_per_atom": 4.28, "band_gap_eV": 0.0, "states_at_fermi_level_per_eV_per_atom": 0.52, "unenhanced_sommerfeld_coefficient_mJ_per_K2_per_mol_of_atoms": 1.22, "density_g_per_cm3": 10.88, "volume_Å3_per_atom": 15.32, "magnetic_order": "none", "formation_energy_with_spin_orbit_eV_per_atom": -0.388, "band_gap_with_spin_orbit_eV": 0.0, "states_at_fermi_level_with_spin_orbit_per_eV_per_atom": 0.5, "dimensions_of_bonding": 3, "is_polar": false, "nearest_neighbours_Å": {"Pd–P": 2.36, "Pd–Au": 2.8}, "neighbours": {"Pd1": "4 Au at 2.80 Å and 8 Pd at 2.87 Å [cuboctahedron]", "Pd2": "4 P at 2.50 Å and 6 Pd (4 at 2.80 and 2 at 2.81 Å) [PdP₄ tetrahedron, angles 105 to 112°]", "Pd3": "2 P at 2.36 Å (114° apart), 7 Pd (4 at 2.80, 1 at 2.81 and 2 at 2.87 Å) and 2 Au at 2.87 Å", "Au": "12 Pd (4 at 2.80 and 8 at 2.87 Å) [cuboctahedron]", "P": "8 Pd (4 at 2.36 and 4 at 2.50 Å) [PPd₈ cube]"}, "shortest_distances_of_other_pairs_Å": {"Au–Au": 3.96}, "lowest_mixture_of_other_formulas": [{"formula": "Pd3P", "space_group": "Pnma", "share_of_atoms": 0.68, "formation_energy_eV_per_atom": -0.509, "structure_is_from": "the Materials Project"}, {"formula": "Pd5AuP", "space_group": "P4/mmm", "share_of_atoms": 0.21, "formation_energy_eV_per_atom": -0.343, "structure_is_by_analogy": true}, {"formula": "Pd4Au7", "space_group": "P-1", "share_of_atoms": 0.11, "formation_energy_eV_per_atom": -0.107, "structure_is_by_analogy": true}], "energy_above_that_mixture_meV_per_atom": 42}, "notes_on_the_results": {"notes": ["Through its 4 P, Pd2 shares edges with 6 Pd, and corners with 16 Pd (Pd–P–Pd 105 to 175°). Through its 2 P, Pd3 shares an edge with 1 Pd, and corners with 12 Pd (Pd–P–Pd 73 to 175°). That count leaves out Au.", "No lower state came from starting with parallel spins."]}, "run_times": {"relaxation_and_ground_state": ["The learned potential PET-MAD, first guess at the structure, which DFT may not use (10 atoms): 13 s on 4 vCPUs (AMD EPYC).", "r²SCAN single point, 5 runs (10 atoms): from 8 s (243 k-points, light settings) to 18 s (675 k-points) on 4 vCPUs (AMD EPYC), summing to 60 s.", "r²SCAN relaxation (10 atoms, 256 k-points, 6 steps): 18 s on 4 vCPUs (AMD EPYC).", "r²SCAN relaxation (10 atoms, 675 k-points, 4 steps): 11 s on 16 vCPUs (AMD EPYC).", "r²SCAN single point with band energies (10 atoms, 288 k-points, bands at 157 k-points): 12 s on 16 vCPUs (AMD EPYC).", "r²SCAN single point with density of states (10 atoms, 144 k-points, 1,152-point k-mesh for the density of states): 20 s on 4 vCPUs (AMD EPYC).", "r²SCAN+SOC single point with density of states (10 atoms, 144 k-points, 1,152-point k-mesh for the density of states): 20 s on 16 vCPUs (AMD EPYC).", "Together these used 19 vCPU-minutes."]}}